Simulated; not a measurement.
{"formula": "C26H18N8O6", "space_group": "P-1", "property": "refractive index and optical absorption", "method": {"name": "r²SCAN+rVV10 by independent particles, moved to HSE06's gap, without excitons, local fields, phonons or spin–orbit coupling", "program": "dft", "known_error": "In our tests on three crystals of molecules or rare-gas atoms the refractive index was 6 to 9% too high, partly because their relaxed cells are denser than the measured ones."}, "notes": ["Local fields, which are strong in a molecule or a molecular ion, would lower the index most along its bonds, and can halve the birefringence, though they hardly changed a carbonate's.", "The onsets rest on HSE06's gap, which is too narrow in such crystals, and leave out excitons, which lower a real edge and so take back much of that error, or reverse it. In our two tests, that gap lay 0.3 and 0.4 eV above the measured edge of absorption.", "Coordinates of k are in the reciprocal axes of the conventional cell."], "caution": "The crystal's structure or ground state is in some doubt; see the notes after the results.", "structure": {"cell": {"a": 6.777, "b": 8.982, "c": 9.957, "alpha": 77.45, "beta": 81.47, "gamma": 68.58}, "sites": [["C", "2i", 0.0396, 0.2197, 0.1909], ["C", "2i", -0.0037, 0.7137, 0.9459], ["C", "2i", 0.0638, 0.2588, 0.8066], ["C", "2i", 0.0998, 0.1907, 0.953], ["C", "2i", 0.1723, 0.0585, 0.2217], ["C", "2i", 0.1777, 0.1488, 0.6997], ["C", "2i", 0.2295, 0.029, -0.0059], ["C", "2i", 0.3108, 0.9806, 0.7507], ["C", "2i", 0.3313, 0.9211, 0.8925], ["C", "2i", 0.416, 0.8744, 0.6585], ["C", "2i", 0.4368, 0.4678, 0.5582], ["C", "2i", 0.4637, 0.3333, 0.1475], ["C", "2i", 0.4649, 0.2839, 0.2903], ["H", "2i", 0.034, 0.7105, 0.7276], ["H", "2i", 0.0989, 0.5891, 0.9759], ["H", "2i", 0.206, 0.0005, 0.3276], ["H", "2i", 0.1336, 0.4794, 0.6253], ["H", "2i", 0.1571, 0.6201, 0.4824], ["H", "2i", 0.3795, 0.4592, 0.1051], ["H", "2i", 0.4025, 0.9176, 0.5487], ["H", "2i", 0.3734, 0.3694, 0.3569], ["H", "2i", 0.5272, 0.2192, 0.8186], ["O", "2i", 0.0543, 0.6031, 0.2316], ["O", "2i", 0.1485, 0.2009, 0.5778], ["O", "2i", 0.4192, 0.305, 0.7593], ["N", "2i", 0.2233, 0.5416, 0.5666], ["N", "2i", 0.2649, 0.9653, 0.1267], ["N", "2i", 0.4393, 0.766, 0.9423], ["N", "2i", 0.4521, 0.6525, 0.3543]], "relaxed_in": "r²SCAN+rVV10", "starting_structure": "a measured one from the Crystallography Open Database"}, "values": {"refractive_index_at_long_wavelengths": 1.95, "electronic_permittivity": 3.81, "refractive_index_at_589_nm": 1.61, "refractive_index_at_589_nm_by_polarisation": {"at 39° from a": 0.69, "at 48° from c": 2.06, "at 43° from c": 2.09}, "birefringence_at_long_wavelengths": 0.408, "birefringence_at_589_nm": 1.392, "abbe_number": null, "onset_of_direct_absorption_at_1_per_μm_eV": 1.76, "onset_above_band_gap_eV": 0.02, "onset_of_direct_absorption_at_10_per_μm_eV": 1.85, "direct_absorption_at_589_nm_per_μm": 9.0, "efficiency_of_an_ideal_solar_cell_0.5_μm_thick_by_direct_absorption_percent": 17.3}, "ground_state": {"method": "r²SCAN+rVV10", "program": "dft", "energy_above_hull_meV_per_atom": 308, "magnetic_order": "none"}, "notes_on_the_results": {"notes": ["Every transition is moved up by 0.80 eV, which makes the least direct gap 1.76 eV, as in HSE06. That is also its band gap, to within 0.02 eV.", "The transition across r²SCAN+rVV10's least direct gap, at a point near k = (0.5, 0.22, 0.3), is weak: its Kane energy 2|p|²/m is 0.09 eV, as a mean over polarisations. The first transition at that point whose mean Kane energy is 1 eV or more lies 2.53 eV higher. But absorption is strong just above that gap, so the transition across the least direct gap doesn't describe the edge.", "Some polarisation reaches 1 per μm at 1.76 eV, and each has done so by 2.86 eV. But they don't all reach it at once until 3.04 eV.", "Up to 9 eV, the mean ε₂, smoothed by 0.1 eV, has 6 peaks, of which the lowest in energy and the most prominent are 2.0 at 1.9 eV, 6.4 at 4.9 eV, 2.3 at 6.4 eV and 2.5 at 7.8 eV.", "Light of 589 nm lies above the direct gap, so the index there is the real part of a complex one, which we haven't tested and which can change fast with the wavelength. The mean index doesn't rise from 656 nm to 486, where it is 2.11 and 1.92, so it has no Abbe number.", "The mean indices, the absorption, its onsets and the efficiency are from n and k averaged over the three principal polarisations, whose permittivities are the eigenvalues of the complex tensor. The electronic permittivity is the mean of those eigenvalues in the static limit, and so needn't be the mean index squared. At 589 nm the three polarisations have indices of 0.70, 2.05 and 2.08, and coefficients 4πk/λ of 25, 0.94 and 0.72 per μm. The onsets that are given for single polarisations are for linear ones, which needn't be these. Where the polarisations differ much, a real film or powder can be far from their mean, depending on its grains' size and orientation. Strong transitions at lower photon energies push at least one polarisation's ε₁ near or below zero there. Local fields and those transitions' lifetimes would move and weaken that resonance, so the values at this wavelength are only rough.", "Sunlight (AM1.5G) offers 21.4 mA/cm² above the band gap of 1.74 eV, of which a film 500 nm thick on a mirror, with no reflection at its front, absorbs 13.2. With only the radiative loss of a perfect absorber with that gap, a film's efficiency would be 17.3%.", "The remaining notes are on the crystal's structure and ground state.", "Its volume ends 6% smaller than in the measured structure from which it began. The calculation leaves out thermal and zero-point expansion.", "In our tests on crystals of molecules, so narrow a gap in r²SCAN+rVV10 was typically 25 to 40% narrower than HSE06's, which may itself be too narrow."]}, "run_times": {"this_property": ["HSE06 single point with band energies (58 atoms, 24 k-points, bands at 6 k-points): 38 s on 32 vCPUs (Intel Xeon).", "r²SCAN+rVV10 single point with independent-particle optics (58 atoms, 72 k-points, 36-point k-mesh for the optics, 235 bands, k·p interpolation between the k-points): 53 s on 16 vCPUs (Intel Xeon).", "r²SCAN+rVV10 single point with independent-particle optics (58 atoms, 72 k-points, 1 k-point for the optics, 69 empty bands): 26 s on 16 vCPUs (AMD EPYC).", "Together these used 41 vCPU-minutes."]}}